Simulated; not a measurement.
{"film": "amorphous Si₂N₂O", "guest": "Ru", "charge": "0", "method": "Plane-wave PAW DFT in our DFT code, at Γ, in fixed periodic cells with one added atom of the guest. Many starts were proposed by a learned potential, and r²SCAN found every structure here, with a cutoff of 330 eV, coarse grids and a held total spin. Energies are single points at those structures, with a free spin and the program's search for lower electronic states, in r²SCAN, r²SCAN+rVV10 and PBEsol at 570 eV, and in HSE06 and DD-PBE0 at 510 eV. (The cutoffs are smooth, and the program's warnings quote their upper ends, 10% higher.) Another method may prefer another site, spin or path than r²SCAN's. DD-PBE0 is PBE0 with 1/ε∞ of exact exchange, here 0.3. A full shell with a wide gap was tested for a magnetic state only in r²SCAN. There is no spin–orbit coupling, and no thermal or zero-point term. A cell's highest filled and lowest empty Kohn–Sham levels are given where they lie at the guest, shifted for its images, which can put them outside the gap.", "cells": "The film is modelled by 6 periodic cells, with no surface, which were chosen from 32 for a low energy, a wide gap and few dangling bonds. First the learned potential PET-MAD-S 1.6 quenched 1 from the melt at a median rate of about 60 K/ps, with springs to keep hot anions from pairing; learned NEP potentials quenched 5 from the melt at a median rate of about 4 K/ps and a chosen density, with springs against gas molecules, and the learned PET-MAD-S 1.6 annealed those. r²SCAN, in an earlier build of our DFT code, then aged each by keeping whichever of over 100 local disturbances lowered it, and r²SCAN+rVV10 relaxed it to zero stress. This record uses 3 of them.", "check_against_measurements": "This film and charge haven't been checked. In the method's main check, which it missed, singly charged ions' barriers in SiO₂ and As₂Se₃ were about a quarter too low. Six looser comparisons were from 56% too low to 31% too high, and four disputed or doubtful measurements were missed by factors of 2 to 9.", "known_errors": "Cells' barriers scatter by a median 21% of their mean. A missed chain leaves a barrier too high, and a missed site too low. Searched twice as hard from another seed, 11 barriers under 2.8 eV moved by a mean of 7% (37% at worst). Higher ones are usually too high: 11 moved by a mean of 12% (39% at worst), mostly downwards. The RPA, at r²SCAN's structures, differed from 113 full shells' barriers by a mean of 4%, and VASP's r²SCAN from 14 barriers by 1%. In cells four times as large, 9 barriers at charge +1 moved by a mean of 1.4%, and 3 other saddles weren't found again. Real films have rarer and deeper traps, and other defects, than a few small cells do.", "film_alone": {"atoms_in_a_cell": {"N": 44, "O": 22, "Si": 44}, "density_g_per_cm3": 2.84, "r²SCAN_permittivity_at_Γ_as_a_median_of_three_cells": {"static": 6.3, "optical": 3.3}, "gap_at_Γ_eV": {"r²SCAN": 3.74, "r²SCAN+rVV10": 3.68, "PBEsol": 3.19, "HSE06": 4.68, "DD-PBE0": 5.89}, "flaws_summed_over_these_cells": {"O with 3 bonds": 1, "Si with 5 bonds": 1, "N with 4 bonds": 1, "N with 2 bonds": 1}}, "definitions": "A cell's barrier is the highest top on the lowest chain of hops found that takes the guest from its lowest site to a site at least 10 Å away, and counts from the lowest site. The search, in r²SCAN, pulled the guest from the low sites in many directions, ran elastic bands between some of them, converged the saddles that mattered, and relaxed to both sides of each. The other methods were run only at the first site and r²SCAN's one or two highest tops, so they can miss their own highest. It's that atom's own barrier, with no field and no other defect. The charge is the whole cell's, and the barrier has no correction for its images. The film's strain energy is that of its atoms as they stand, with the guest taken away, over the untouched film. Its lasting change compares the last site with the first, each emptied and relaxed. Two of the film's atoms count as bonded up to 0.33 Å over their covalent radii's sum, unless both are Si, Ge, B or P and they share two or more N, O or C neighbours. A bond is listed as broken or made only if their distance also changes by over 0.5 Å, and a metal's contacts with metals, Si or Ge aren't listed.", "this_charge's_mean_energy_over_the_stablest_at_mid-gap_eV": {"r²SCAN": 0.08, "HSE06": 0.0}, "methods_spread_percent_of_r²SCAN's": 5, "methods_agree_on_the_cells'_order": true, "by_cell": {"cell 1": {"search": "4 paths that a learned potential proposed, 223 pulls and 36 bands met 70 sites and 19 converged saddles, in 8,632 force calls, of which the last 5,145 gained little or nothing.", "r²SCAN": {"lowest_site": {"film's_bonds_changed": "none", "neighbours_Å": "N 2.14, N 2.20, Si 2.29, Si 2.41, O 2.59, N 2.76", "guest's_Bader_charge_e": -0.03, "cell's_moment_μB": 2.0, "guest's_Hirshfeld_moment_μB": 1.66, "highest_filled_level": {"over_the_film's_valence_edge_eV": 0.6, "share_on_the_guest": 0.7}, "lowest_empty_level": {"over_the_film's_valence_edge_eV": 2.41, "share_on_the_guest": 0.69}, "film's_strain_energy_eV": 1.45}, "highest_top": {"distance_from_the_lowest_site_Å": 3.9, "film's_bonds_changed_since_then": "none", "guest's_Bader_charge_e": -0.0, "cell's_moment_μB": 2.0, "guest's_Hirshfeld_moment_μB": 1.66, "highest_filled_level": {"over_the_film's_valence_edge_eV": 1.27, "share_on_the_guest": 0.74}, "lowest_empty_level": {"over_the_film's_valence_edge_eV": 2.62, "share_on_the_guest": 0.7}, "film's_strain_energy_eV": 2.16, "atoms_within_3.6_Å_of_the_guest_xyz": "N 1.69 -0.83 -0.80; O -1.55 0.59 1.27; Si 1.99 -0.32 1.01; Si -0.49 -0.08 2.47; O 0.27 0.86 -2.41; Si -2.63 -0.24 0.28; Si 1.60 -0.11 -2.30; N -2.14 -1.88 -0.05; N 1.20 0.35 2.57; N -2.54 0.43 -1.40; Si -1.24 0.25 -2.73; N -1.05 -1.73 2.44; N -1.01 -1.44 -2.64; Si 2.14 -2.42 -0.49; N 3.20 0.88 0.49; Si -1.42 -2.95 1.17; N 2.60 -2.04 1.15"}, "hops": [{"top_eV": 2.54, "neighbours_at_the_top_Å": "Si 2.17, N 2.19, N 2.25, N 2.42, Si 2.43, O 2.61, N 2.66", "next_site_eV": 2.02, "neighbours_there_Å": "N 2.09, N 2.17, Si 2.33, N 2.40, N 2.41", "guest_moves_Å": 3.0, "film's_largest_move_Å": 0.4, "lesser_sites_passed": 2}, {"top_eV": 3.0, "next_site_eV": 1.34, "neighbours_there_Å": "N 2.05, N 2.23, Si 2.27, O 2.50, O 2.57", "guest_moves_Å": 4.8, "film's_largest_move_Å": 0.4, "lesser_sites_passed": 3}, {"top_eV": 2.48, "top_is": "the highest point of a pull or a band, as no saddle converged", "neighbours_at_the_top_Å": "N 2.01, O 2.28, Si 2.38, Si 2.39, O 2.57", "next_site_eV": 1.96, "neighbours_there_Å": "N 2.22, O 2.28, Si 2.29, N 2.39, O 2.46, N 2.47, Si 2.52, Si 2.54, N 2.71", "guest_moves_Å": 0.9, "film's_largest_move_Å": 0.3}, {"next_site_eV": 1.58, "neighbours_there_Å": "N 2.03, N 2.21, Si 2.22, O 2.45, O 2.66, N 2.69", "guest_moves_Å": 1.8, "film's_largest_move_Å": 0.5}, {"top_eV": 2.59, "neighbours_at_the_top_Å": "N 2.05, Si 2.21, N 2.27, Si 2.41, N 2.45, N 2.50, O 2.51", "next_site_eV": 1.88, "neighbours_there_Å": "N 1.98, N 2.35, Si 2.38, N 2.39, O 2.68", "guest_moves_Å": 2.9, "film's_largest_move_Å": 0.6, "lesser_sites_passed": 1}, {"top_eV": 2.68, "neighbours_at_the_top_Å": "N 2.08, N 2.35, Si 2.35, O 2.46, N 2.51, Si 2.63", "next_site_eV": 2.01, "neighbours_there_Å": "O 2.22, N 2.28, N 2.45, Si 2.48, O 2.60, N 2.63", "guest_moves_Å": 0.9, "film's_largest_move_Å": 0.8}], "film's_bonds_changed_at_the_end": "none", "lasting_change_in_the_film_eV": 0.0}}, "cell 2": {"search": "6 paths that a learned potential proposed, 333 pulls (40 of them drawing together atoms of the film that had lost a bond) and 22 bands met 80 sites and 36 converged saddles, in 10,070 force calls, of which the last 3,892 gained little or nothing.", "r²SCAN": {"lowest_site": {"film's_bonds_changed": {"broken": {"Si–N": 1, "Si–O": 2}, "made": {"Si–O": 1}}, "neighbours_Å": "N 2.05, Si 2.20, N 2.35, O 2.54, O 2.61", "guest's_Bader_charge_e": -0.01, "cell's_moment_μB": 2.0, "guest's_Hirshfeld_moment_μB": 1.72, "highest_filled_level": {"over_the_film's_valence_edge_eV": 1.13, "share_on_the_guest": 0.77}, "lowest_empty_level": {"over_the_film's_valence_edge_eV": 2.72, "share_on_the_guest": 0.74}, "film's_strain_energy_eV": 1.83, "atoms_within_3.6_Å_of_the_guest_xyz": "N 1.18 -1.38 0.95; Si 1.92 0.31 -1.02; N -1.17 0.95 -1.81; O -0.85 -1.89 -1.48; O -1.47 1.12 1.84; Si 0.07 -2.18 1.89; Si -1.66 -0.72 -2.30; O 0.42 2.87 0.87; O -1.25 -1.38 2.45; N 2.53 1.76 -0.24; N 1.56 0.65 -2.70; Si 0.18 1.71 -2.73; Si -0.85 2.66 1.84; N 3.19 -0.85 -0.74; Si 2.68 -2.03 0.40; Si 1.43 3.13 -0.39; Si -1.52 -3.09 -0.59; Si -2.93 1.23 -1.49; Si -1.82 0.00 3.01; N -0.76 -3.37 0.92"}, "highest_top": {"distance_from_the_lowest_site_Å": 10.2, "film's_bonds_changed_since_then": {"broken": {"Si–O": 1}, "made": {"Si–N": 1, "Si–O": 2}}, "neighbours_Å": "N 2.18, Si 2.27, O 2.45, N 2.55", "guest's_Bader_charge_e": 0.11, "cell's_moment_μB": 2.0, "guest's_Hirshfeld_moment_μB": 1.77, "highest_filled_level": {"over_the_film's_valence_edge_eV": 1.49, "share_on_the_guest": 0.81}, "lowest_empty_level": {"over_the_film's_valence_edge_eV": 3.24, "share_on_the_guest": 0.75}, "film's_strain_energy_eV": 1.38, "atoms_within_3.6_Å_of_the_guest_xyz": "N -1.19 -0.92 1.57; Si -1.85 0.93 0.94; O 2.11 1.14 -0.46; N 2.02 -1.54 -0.22; N -2.48 0.84 -0.75; Si -1.40 -2.38 0.70; N -1.88 -1.89 -1.04; Si 2.65 -0.24 -1.16; Si -0.03 -0.89 2.86; N 1.67 -0.70 2.53; N -1.65 2.70 0.58; O 2.01 -0.27 -2.60; Si -1.87 2.47 -1.11; N 0.09 -3.23 0.65; N 1.08 2.89 1.32; Si 2.69 -1.45 1.44; Si 1.21 -3.11 -0.60; Si -3.13 -0.62 -1.34; Si 2.24 2.71 -0.03"}, "hops": [{"top_eV": 1.99, "next_site_eV": 0.86, "neighbours_there_Å": "O 2.12, Si 2.31, N 2.38", "guest_moves_Å": 4.0, "film's_largest_move_Å": 0.5, "lesser_sites_passed": 1}, {"top_eV": 1.21, "neighbours_at_the_top_Å": "O 2.20, Si 2.29, O 2.42, Si 2.96", "next_site_eV": 0.75, "neighbours_there_Å": "O 2.29, N 2.29, Si 2.36, Si 2.60", "guest_moves_Å": 1.9, "film's_largest_move_Å": 0.2}, {"top_eV": 1.97, "neighbours_at_the_top_Å": "Si 2.37, N 2.37, N 2.44", "next_site_eV": 0.48, "neighbours_there_Å": "O 1.94, N 2.18, Si 2.29", "guest_moves_Å": 2.8, "film's_largest_move_Å": 1.1, "lesser_sites_passed": 2}, {"top_eV": 1.92, "neighbours_at_the_top_Å": "O 1.95, N 2.17, Si 2.28", "next_site_eV": 1.41, "neighbours_there_Å": "O 1.95, N 2.17, Si 2.27", "guest_moves_Å": 0.2, "film's_largest_move_Å": 1.4, "lesser_sites_passed": 1}, {"neighbours_at_the_top_Å": "N 2.18, Si 2.27, O 2.45, N 2.55", "next_site_eV": 1.68, "neighbours_there_Å": "N 2.16, Si 2.28, O 2.31, N 2.46, N 2.58, N 2.73", "guest_moves_Å": 4.7, "film's_largest_move_Å": 0.9, "lesser_sites_passed": 3}], "film's_bonds_changed_at_the_end": {"broken": {"Si–O": 1}, "made": {"Si–N": 1, "Si–O": 2}}, "lasting_change_in_the_film_eV": 0.26}}, "cell 3": {"search": "13 paths that a learned potential proposed, 1620 pulls (434 of them drawing together atoms of the film that had lost a bond) and 32 bands met 415 sites and 122 converged saddles, in 43,780 force calls, of which the last 1,816 gained little or nothing.", "r²SCAN": {"lowest_site": {"film's_bonds_changed": {"broken": {"Si–N": 4, "Si–O": 2}, "made": {"Si–N": 3, "Si–O": 1}}, "guest's_Bader_charge_e": -0.24, "cell's_moment_μB": 0.0, "guest's_Hirshfeld_moment_μB": 0.01, "highest_filled_level": {"over_the_film's_valence_edge_eV": 0.1, "share_on_the_guest": 0.65}, "lowest_empty_level": {"over_the_film's_valence_edge_eV": 1.32, "share_on_the_guest": 0.5}, "film's_strain_energy_eV": 4.75, "atoms_within_3.6_Å_of_the_guest_xyz": "N 1.74 0.56 -0.35; N -1.06 -1.67 0.20; Si -0.10 0.42 2.22; Si -1.33 1.81 0.37; O 0.75 -1.11 -2.00; N -1.75 0.87 1.76; Si 1.46 1.24 -1.94; Si -0.01 -2.41 1.33; N 0.46 -1.25 2.58; Si -1.65 -2.20 -1.28; Si 2.75 1.14 0.91; Si 1.15 -2.53 -1.42; N 1.29 -2.86 0.26; O -0.48 3.16 0.71; O 1.05 2.75 -1.45; N 0.32 0.99 -3.20; N -1.83 -1.21 -2.68; O -2.61 2.35 -0.49; Si 0.98 3.41 0.01"}, "highest_top": {"distance_from_the_lowest_site_Å": 3.5, "film's_bonds_changed_since_then": {"broken": {"Si–N": 3, "Si–O": 1}, "made": {"Si–N": 4, "Si–O": 2}}, "neighbours_Å": "O 2.10, N 2.15, Si 2.24, Si 2.25, N 2.41, N 2.53", "guest's_Bader_charge_e": -0.06, "cell's_moment_μB": 2.0, "guest's_Hirshfeld_moment_μB": 1.67, "highest_filled_level": {"over_the_film's_valence_edge_eV": 0.88, "share_on_the_guest": 0.62}, "lowest_empty_level": {"over_the_film's_valence_edge_eV": 2.04, "share_on_the_guest": 0.72}, "film's_strain_energy_eV": 1.33, "atoms_within_3.6_Å_of_the_guest_xyz": "O -1.57 1.05 -0.92; N 0.04 -1.58 -1.45; Si -1.52 -0.56 -1.56; Si 1.46 -0.51 -1.64; N 2.40 -0.15 -0.20; N -1.88 0.54 1.60; O 0.36 -2.75 0.85; Si -2.27 1.76 0.38; Si -0.03 -3.13 -0.68; N 1.93 2.37 1.03; Si -1.20 1.75 2.63; Si 3.18 1.25 0.54; N 1.41 0.24 -3.18; O -3.00 -1.20 -1.35; N -1.44 -0.33 -3.21"}, "hops": [{"top_eV": 2.7, "neighbours_at_the_top_Å": "O 2.20, Si 2.21, O 2.27, N 2.33, N 2.33, O 2.63", "next_site_eV": 1.75, "neighbours_there_Å": "Si 2.21, O 2.22, O 2.29, N 2.32, N 2.33, O 2.63", "guest_moves_Å": 3.4, "film's_largest_move_Å": 1.5, "lesser_sites_passed": 6}, {"top_eV": 3.57, "neighbours_at_the_top_Å": "O 2.10, N 2.15, Si 2.24, Si 2.25, N 2.41, N 2.53", "next_site_eV": 2.52, "neighbours_there_Å": "N 2.13, Si 2.14, O 2.14, O 2.23, N 2.25", "guest_moves_Å": 3.6, "film's_largest_move_Å": 1.8, "lesser_sites_passed": 7}, {"top_eV": 3.46, "neighbours_at_the_top_Å": "N 2.12, O 2.25, Si 2.31, N 2.64, Si 3.08", "next_site_eV": 1.26, "neighbours_there_Å": "N 2.04, Si 2.24, N 2.28, Si 2.33, N 2.35, N 2.45", "guest_moves_Å": 3.4, "film's_largest_move_Å": 0.9, "lesser_sites_passed": 2}, {"top_eV": 3.09, "neighbours_at_the_top_Å": "N 2.00, Si 2.19, O 2.21, N 2.25, Si 2.29, N 2.57", "next_site_eV": 2.14, "neighbours_there_Å": "N 2.09, N 2.23, O 2.29, N 2.33, Si 2.36", "guest_moves_Å": 3.6, "film's_largest_move_Å": 1.0, "lesser_sites_passed": 3}, {"top_eV": 2.96, "neighbours_at_the_top_Å": "N 2.13, O 2.21, Si 2.38, N 2.54, N 2.56", "next_site_eV": 2.3, "neighbours_there_Å": "N 2.18, O 2.21, N 2.31, Si 2.34, O 2.42, Si 2.45", "guest_moves_Å": 2.2, "film's_largest_move_Å": 0.7, "lesser_sites_passed": 4}, {"top_eV": 3.21, "top_is": "a site with next to no barrier beside it", "neighbours_at_the_top_Å": "O 2.19, Si 2.33, N 2.37, N 2.39, Si 2.47, O 2.56", "next_site_eV": 3.21, "neighbours_there_Å": "O 2.19, Si 2.33, N 2.37, N 2.39, Si 2.47, O 2.56", "guest_moves_Å": 0.4, "film's_largest_move_Å": 0.7}], "film's_bonds_changed_at_the_end": {"broken": {"Si–N": 4, "Si–O": 1}, "made": {"Si–N": 4, "Si–O": 2}}, "lasting_change_in_the_film_eV": -0.25}}}, "doubts": ["Some of these results are doubtful; see the notes after them."], "notes_on_the_results": {"doubts": ["At the lowest site in cell 2, the guest binds to or undoes a flaw of the cell's own (O with 3 bonds), which may hold some of the charge, and may be rarer in a real film.", "At the highest top in cell 3, the state in r²SCAN, r²SCAN+rVV10, HSE06 and DD-PBE0 has a moment of about 2 μB, but the structure was found with 0.", "At the lowest site in cell 3, the guest binds to or undoes a flaw of the cell's own (N with 2 bonds), which may hold some of the charge, and may be rarer in a real film.", "In cell 3 the guest leaves the film damaged, so a lower way probably exists, which may be a collective one.", "The search in cell 3 was still finding lower chains or sites near its end."]}, "run_times": ["further relaxations at one charge, in r²SCAN at the searches' cutoff, in our DFT code, 3 runs (111 atoms): 102 to 148 s each on one H200.", "a stretch of the search for hops, in r²SCAN at the searches' cutoff, in our DFT code, 6 runs (111 atoms): 400 to 2,148 s each on one H200.", "searches for saddles and their ends with a learned potential, and not DFT, 6 runs (111 atoms): 492 to 623 s each on one shared H100.", "saddles from proposed paths, in r²SCAN at the searches' cutoff, in our DFT code, 3 runs (111 atoms): 163 to 368 s each on one H200.", "bands that could complete a lower chain, in r²SCAN at the searches' cutoff, in our DFT code, 3 runs (111 atoms): 74 to 163 s each on one H100.", "single points in r²SCAN, with the search for lower states, in our DFT code, 11 runs (110 to 111 atoms): 57 to 1,308 s each on 8 vCPUs (AMD EPYC, AMD EPYC 9755, Intel Xeon, Intel Xeon 6975P-C, Intel Xeon Platinum 8488C).", "single points in r²SCAN, then r²SCAN+rVV10, then PBEsol, with the search for lower states, in our DFT code, 7 runs (111 atoms): 181 to 713 s each on 8 vCPUs (AMD EPYC, AMD EPYC 9755, Intel Xeon).", "single points in HSE06, then DD-PBE0, with the search for lower states, in our DFT code, 5 runs (111 atoms): 28 to 54 s each on one H200.", "relaxations of the film with the guest taken out, in r²SCAN at the searches' cutoff, in our DFT code, 3 runs (110 atoms): 138 to 282 s each on 4 vCPUs (AMD EPYC, AMD EPYC 9755).", "a stretch of the search for hops, in r²SCAN at the searches' cutoff, in our DFT code, 2 runs (111 atoms): 632 to 1,681 s each on one H100.", "single points in HSE06, then DD-PBE0, with the search for lower states, in our DFT code, 2 runs (111 atoms): 37 to 41 s each on one H100."]}